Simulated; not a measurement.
{"formula": "CaY2O4", "space_group": "Fd-3m", "property": "quasiparticle band gap", "method": {"name": "G₀W₀ from r²SCAN, without phonons or spin–orbit coupling, but for the values that name the coupling", "program": "dft", "known_error": "In our tests on 25 oxides such as SnO₂, CaO and LaAlO₃, G₀W₀ from r²SCAN missed 12 measured band gaps by 0.4 eV on average, either way, and lay 0.3 above 13 edges of absorption."}, "notes": ["For the gap with spin–orbit coupling, each band edge is moved as the coupling moves it in r²SCAN.", "Excitons absorb light below this gap: by some tens of meV in a covalent semiconductor, by up to several tenths of an eV in an oxide, and by 1 to 4 eV where molecular ions or separate groups, such as NO₂⁻ or VO₄³⁻, hold them.", "The DFT code gives the quasiparticle levels, and our own scripts extrapolate them in plane waves and k-points and interpolate them onto a denser mesh of k-points."], "caution": "Some of these results are doubtful; see the notes after them.", "structure": {"origin_choice": 2, "cell": {"a": 9.6}, "sites": [["Ca", "8a", 0.125, 0.125, 0.125], ["Y", "16d", 0.5, 0.5, 0.5], ["O", "32e", 0.263, 0.263, 0.263]], "relaxed_in": "r²SCAN", "starting_structure": "a calculated one from the Materials Project"}, "values": {"band_gap_eV": 6.47, "gap_type": "indirect", "valence_top_at": "X", "conduction_bottom_at": "Γ", "least_direct_gap_eV": 6.57, "least_direct_gap_at": "Γ", "numerical_error_eV": 0.09, "quasiparticle_weight_at_valence_top": 0.77, "quasiparticle_weight_at_conduction_bottom": 0.85, "gap_between_the_same_states_in_r²SCAN_eV": 4.86, "gap_between_the_same_states_with_bare_exchange_eV": 13.7, "band_gap_with_spin_orbit_eV": 6.47, "least_direct_gap_with_spin_orbit_eV": 6.56}, "ground_state": {"method": "r²SCAN", "program": "dft", "energy_above_hull_meV_per_atom": 57, "band_gap_eV": 4.8, "magnetic_order": "none"}, "notes_on_the_results": {"notes": ["Those differ slightly, which adds to the error of any difference between the runs, and can by itself fail a check.", "In r²SCAN, G₀W₀'s two edge states lie 0.06 eV farther apart than r²SCAN's own band edges.", "On 27 k-points, with the screening and the empty bands cut off at 100 eV, G₀W₀'s gap is an unconverged 5.88 eV. Extrapolating the mesh, from 8 and 27 points, changes that by +0.01 eV. Extrapolating the basis, by runs with harder PAW files and cutoffs of up to 260 eV on a coarser mesh, and by a remainder that is fitted to higher cutoffs in small cells, changes it by +0.58 eV. The numerical error is about ±0.09 eV, mostly from the basis.", "Spin–orbit coupling changes r²SCAN's gap by under 0.02 eV."]}, "run_times": {"this_property": ["G₀W₀@r²SCAN quasiparticle energies with their ground state, 3 runs (14 atoms, 558 bands, 100 eV screening cutoff): from 8 s (4 k-points) to 18 s (3×3×3 k-mesh) on 4 vCPUs (AMD EPYC), summing to 38 s.", "G₀W₀@r²SCAN quasiparticle energies with their ground state, 2 runs (14 atoms, 4 k-points): 75 s (596 bands, 105 eV screening cutoff) and 3.2 min (1,121 bands, 165 eV screening cutoff) on 4 vCPUs (AMD EPYC).", "G₀W₀@r²SCAN quasiparticle energies with their ground state (14 atoms, 4 k-points, 2,162 bands, 260 eV screening cutoff): 5.2 min on 16 vCPUs (AMD EPYC).", "r²SCAN single point with band energies (14 atoms, 4×4×4 k-mesh, bands at 3 k-points): 6 s on 4 vCPUs (AMD EPYC).", "r²SCAN+SOC single point with band energies (14 atoms, 4×4×4 k-mesh, with a search for the band edges over many further k-points): 5 s on 16 vCPUs (AMD EPYC).", "Together these used 1.8 vCPU-hours."]}}